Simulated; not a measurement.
{"conductor": "Al (fcc)", "boundary": "Σ5 (430)/(100)[001] asymmetric tilt boundary", "disorientation_deg": 36.9, "series": ["The resistance of grain boundaries in Al (fcc): the misorientation of the (310) twin, on other planes through [001]", "The resistance of the Σ5 (430)/(100)[001] asymmetric tilt boundary in cubic conductors"], "method": "Landauer transmission at zero bias between two semi-infinite perfect crystals, from plane-wave PAW DFT in our DFT code, in r²SCAN, PBEsol and LAK (the meta-GGA of Lebeda, Aschebrock and Kümmel), all on one structure. The junction's potential comes from a slab of 136 atoms, with about 15 Å or more of each crystal, k-points that span 38 Å or more, a Gaussian smearing of 0.1 eV and no search for lower electronic states. Each crystal's potential comes from a bulk run of its own. The plane waves fade out smoothly around 300 eV in r²SCAN, 300 eV in PBEsol and 570 eV in LAK. The conductance per area, G, is averaged over the electrons' energies at 300 K, with the atoms at rest, and is summed over 1,148 inequivalent k-points in r²SCAN, which the program refined. With G₁ and G₂ the perfect crystals' ballistic conductances, the specific resistance is 1/G − (1/G₁ + 1/G₂)/2, a formula that takes the arriving electrons' directions to be randomised. 1 fΩ m² is 10⁻¹⁵ Ω m². In r²SCAN, PBEsol and LAK we left out the program's second self-consistent run, at 300 K and on refined k-points.", "structure_found_by": "The clean boundary is flat, ordered and at 0 K. 1,701 trials on interatomic potentials, ranked by the learned potential PET-MAD, proposed its forms. r²SCAN relaxed the best in a periodic bicrystal, whose boundaries are about 15 Å apart, and this is the lowest that ended soundly, or the simplest that ties with it. It was then set between two perfect crystals at r²SCAN's lattice, which were held at the offset of that bicrystal's grains, and r²SCAN relaxed the 24 Å between them again, in a slab with about 7 Å or more of each.", "tests": "On 15 ordered grain boundaries in 11 conductors, 25 Å of each crystal in the slab changed the resistance by at most 0.5%. Relaxing a region about 10 Å thicker around each of those boundaries changed its resistance by at most 2%. As a second code, SIESTA with TBtrans repeated 200 of our smaller ordered boundaries in PBEsol, on the same structures and by the same formula. Of those, 95 had a guest, and 183 were drawn at random. It gave no result on 2 more. Our DFT code's whole resistance differed from SIESTA's by a median 1.3%, and by at most 20%.", "lab_check": "This method missed its lab check. As a share of what measured polycrystals show for each boundary crossed, which is itself uncertain by up to twofold, the median resistance of clean coincidence boundaries was about 90% in Al, 20% in Cu and 20% in Ni. Against less certain measurements it was about 50% in Au and 80% in Mo. Aluminium's coherent twin resisted 9 times as much as in its one measurement, in each of two programs. Earlier studies by this method missed too, as real boundaries in bulk metals resisted more than the calculated ones.", "results": {"r²SCAN": {"specific_resistance_fOhm_m2": 0.414, "conductance_per_fOhm_m2": 0.8946, "perfect_crystal's_ballistic_conductance_per_fOhm_m2": {"lower grain": 1.38, "upper grain": 1.46}, "percent_of_channels_reflected": {"lower grain": 35.4, "upper grain": 38.8}, "percent_that_must_reflect_for_want_of_a_channel_at_the_same_wavevector_of_this_cell": {"lower grain": 6.0, "upper grain": 11.0}, "program's_estimate_of_the_k_sum's_error_in_the_conductance_percent": 0.6}, "PBEsol": {"specific_resistance_fOhm_m2": 0.374, "conductance_per_fOhm_m2": 0.96, "perfect_crystal's_ballistic_conductance_per_fOhm_m2": {"lower grain": 1.46, "upper grain": 1.54}, "percent_of_channels_reflected": {"lower grain": 34.4, "upper grain": 37.5}, "percent_that_must_reflect_for_want_of_a_channel_at_the_same_wavevector_of_this_cell": {"lower grain": 6.0, "upper grain": 10.0}, "program's_estimate_of_the_k_sum's_error_in_the_conductance_percent": 0.7}, "LAK": {"specific_resistance_fOhm_m2": 0.423, "conductance_per_fOhm_m2": 0.8767, "perfect_crystal's_ballistic_conductance_per_fOhm_m2": {"lower grain": 1.36, "upper grain": 1.43}, "percent_of_channels_reflected": {"lower grain": 35.3, "upper grain": 38.9}, "percent_that_must_reflect_for_want_of_a_channel_at_the_same_wavevector_of_this_cell": {"lower grain": 6.0, "upper grain": 11.0}, "program's_estimate_of_the_k_sum's_error_in_the_conductance_percent": 0.6}}, "range_across_methods_as_percent_of_their_mean": 12.1, "resistivity_that_one_such_boundary_across_a_line_every_10_nm_would_add_uOhm_cm": {"r²SCAN": 4.14, "PBEsol": 3.74, "LAK": 4.23}, "copper_calculated_likewise": {"boundary": "Σ5 (430)/(100)[001] asymmetric tilt boundary", "specific_resistance_fOhm_m2": {"r²SCAN": 0.213, "PBEsol": 0.213, "LAK": 0.219}, "this_boundary's_over_that": {"r²SCAN": 1.9, "PBEsol": 1.8, "LAK": 1.9}}, "the_boundary": {"about": "In r²SCAN, for the clean boundary in the periodic bicrystal. A bond joins atoms within 3.41 Å. An atom is disturbed if its neighbours lie, as a root mean square, over a tenth of the shortest bond from their places in either grain.", "lattice_constants_A": [3.995, 3.995, 3.995], "energy_J_m2": 0.678, "excess_volume_A3_per_A2": 0.44, "repeat's_area_A2": 39.9, "the_boundary's_plane_is": "no mirror or glide plane", "disturbed_atoms_per_nm2": 25.1, "net_bonds_missing_per_nm2": 15.0, "shortest_distances_A": {"bicrystal": {"Al–Al": 2.55}, "bulk": {"Al–Al": 2.82}}}, "its_electrons": {"method": "r²SCAN", "percent_reflected_at_0.15_eV_below_the_Fermi_level_at_it_and_0.15_eV_above": [36, 37, 37]}, "structure": {"repeat_in_the_plane_A": [[3.9947, 0.0, 0.0], [1.9973, 9.9866, 0.0]], "lower_crystal": {"fills_the_heights_below_A": 3.854, "vectors_A": [[-3.9947, 0.0, 0.0], [1.9973, -9.9866, 0.0], [0.0, 2.7963, 0.3995]], "atoms_A": [["Al", 3.995, 8.589, 6.85]]}, "atoms_between_A": [["Al", 3.993, 8.985, 4.061], ["Al", 1.996, 1.796, 4.462], ["Al", 1.996, 4.587, 4.856], ["Al", 1.995, 7.386, 5.251], ["Al", 3.992, 0.198, 5.655], ["Al", 3.991, 2.992, 6.055], ["Al", 3.991, 5.79, 6.447], ["Al", 3.99, 8.588, 6.851], ["Al", 1.993, 1.397, 7.253], ["Al", 1.992, 4.188, 7.646], ["Al", 1.992, 6.99, 8.041], ["Al", 1.991, 9.789, 8.445], ["Al", 3.988, 2.599, 8.853], ["Al", 3.988, 5.397, 9.228], ["Al", 3.987, 8.193, 9.651], ["Al", 1.989, 1.0, 10.058], ["Al", 1.989, 3.796, 10.451], ["Al", 1.988, 6.603, 10.846], ["Al", 1.988, 9.392, 11.237], ["Al", 3.984, 2.2, 11.663], ["Al", 3.984, 5.023, 11.996], ["Al", 3.984, 7.79, 12.494], ["Al", 1.985, 0.599, 12.894], ["Al", 1.984, 3.382, 13.257], ["Al", 1.984, 6.254, 13.715], ["Al", 1.986, 8.944, 14.003], ["Al", 3.979, 1.713, 14.506], ["Al", 3.98, 4.709, 14.647], ["Al", 3.975, 7.388, 15.781], ["Al", 1.978, 5.303, 16.447], ["Al", 1.976, 1.308, 16.457], ["Al", 1.974, 9.33, 16.554], ["Al", 3.972, 3.233, 16.729], ["Al", 1.972, 7.278, 18.35], ["Al", 3.97, 9.242, 18.441], ["Al", 3.97, 5.341, 18.469], ["Al", 1.972, 3.281, 18.559], ["Al", 3.97, 1.255, 18.576], ["Al", 3.967, 7.281, 20.445], ["Al", 1.97, 5.299, 20.488], ["Al", 1.97, 9.246, 20.491], ["Al", 3.968, 3.292, 20.52], ["Al", 1.97, 1.266, 20.522], ["Al", 1.968, 7.27, 22.474], ["Al", 3.965, 5.284, 22.487], ["Al", 1.968, 3.282, 22.489], ["Al", 3.965, 1.275, 22.494], ["Al", 3.965, 9.258, 22.484], ["Al", 1.965, 9.265, 24.483], ["Al", 3.963, 7.267, 24.476], ["Al", 1.965, 5.277, 24.48], ["Al", 3.963, 3.278, 24.481], ["Al", 1.965, 1.277, 24.479], ["Al", 3.96, 1.276, 26.478], ["Al", 3.96, 9.264, 26.48], ["Al", 1.963, 7.264, 26.48], ["Al", 3.96, 5.274, 26.48], ["Al", 1.963, 3.275, 26.479]], "upper_crystal": {"fills_the_heights_above_A": 27.467, "vectors_A": [[-1.9973, -1.9973, 0.0], [1.9973, -1.9973, 0.0], [0.0, 1.9973, 1.9973]], "atoms_A": [["Al", 5.956, 7.266, 22.473]]}}, "run_times": ["r²SCAN relaxation between two leads, in our DFT code (96 atoms): 8 s on one H100.", "r²SCAN transmission in our DFT code (136 atoms): 2,435 s on 32 vCPUs (Intel Xeon).", "PBEsol transmission in our DFT code (136 atoms): 98 s on one H100.", "LAK transmission in our DFT code (136 atoms): 5,758 s on 32 vCPUs (Intel Xeon)."]}